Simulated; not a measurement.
{"formula": "PdAuSb4", "space_group": "P2_1/c", "property": "relaxed structure and formation energy", "method": {"name": "r²SCAN", "program": "dft", "known_error": "On compounds other than oxides and halides in our tests, it missed measured formation enthalpies by 0.06 eV per atom and volumes by 1.6% on average. Its competing phases and elements may have used any of our builds. Put on one zero, their energies agreed within 0.13 meV per atom in nine of ten, but about one magnetic run in fifty ended in another state."}, "notes": ["A learned potential took the relaxation's first steps, and DFT finished it. No distortion of lower symmetry was looked for, except any that an order of spins or orbitals brings, so the crystal may be unstable against one.", "The values with spin–orbit coupling rest on a further run, with no atom moved. All the others leave it out.", "The hull is built from a list of measured and predicted phases of these elements, in the same method. Most of those were relaxed by a learned potential and then loosely by DFT, which in a few left the potential's cell as it was.", "In our tests the cohesive energies of 22 transition metals missed by 0.4 eV per atom on average, and a compound carries its elements' errors in proportion.", "The states at the Fermi level are averaged over about 0.1 eV.", "A label such as Sb1 counts that element's sites, in the structure's order.", "The formation energy is relative to fcc Pd (ferromagnetic in r²SCAN, unlike the real metal; the moments lower that metal by about 10 meV per Pd atom), fcc Au and rhombohedral Sb.", "Our list of phases has no other structure of this formula, so none was compared."], "values": {"formation_energy_eV_per_atom": -0.207, "energy_above_hull_meV_per_atom": 0, "cohesive_energy_eV_per_atom": 3.16, "band_gap_eV": 0.0, "states_at_fermi_level_per_eV_per_atom": 0.45, "unenhanced_sommerfeld_coefficient_mJ_per_K2_per_mol_of_atoms": 1.06, "density_g_per_cm3": 9.03, "volume_Å3_per_atom": 24.23, "magnetic_order": "none", "formation_energy_with_spin_orbit_eV_per_atom": -0.213, "band_gap_with_spin_orbit_eV": 0.0, "states_at_fermi_level_with_spin_orbit_per_eV_per_atom": 0.46, "dimensions_of_bonding": 3, "is_polar": false, "nearest_neighbours_Å": {"Pd–Sb": 2.69, "Au–Sb": 2.78}, "neighbours": {"Pd": "6 Sb (2 at 2.69, 2 at 2.71 and 2 at 2.72 Å) [octahedron, angles 84 to 96°]", "Au": "6 Sb (4 at 2.78 and 2 at 2.81 Å) [octahedron, angles 84 to 96°]", "Sb1": "2 Pd at 2.71 and 2.72 Å, 1 Au at 2.81 Å and 1 Sb at 2.87 Å", "Sb2": "1 Pd at 2.69 Å, 2 Au at 2.78 Å and 1 Sb at 2.85 Å"}, "lowest_mixture_of_other_formulas": [{"formula": "Pd3AuSb8", "space_group": "R-3", "share_of_atoms": 0.667, "formation_energy_eV_per_atom": -0.28, "structure_is_from": "the Materials Project"}, {"formula": "AuSb2", "space_group": "Pa-3", "share_of_atoms": 0.333, "formation_energy_eV_per_atom": -0.059, "structure_is_from": "the Materials Project"}], "energy_above_that_mixture_meV_per_atom": 0}, "structure": {"cell": {"a": 6.625, "b": 6.626, "c": 6.624, "beta": 90.25}, "sites": [["Pd", "2a", 0, 0, 0], ["Au", "2d", 0.5, 0, 0.5], ["Sb", "4e", 0.1168, 0.1287, 0.3716], ["Sb", "4e", 0.3681, 0.6206, 0.3795]], "relaxed_in": "r²SCAN", "before_relaxation": {"source": "a calculated one from the Alexandria database", "space_group": "P2_1/c", "cell": {"a": 6.668, "b": 6.669, "c": 6.668, "beta": 90.24}, "sites": [["Pd", "2a", 0, 0, 0], ["Au", "2d", 0.5, 0, 0.5], ["Sb", "4e", 0.1169, 0.1296, 0.3705], ["Sb", "4e", 0.367, 0.6211, 0.3792]]}}, "notes_on_the_results": {"notes": ["The relaxed crystal is itself among the listed phases, one from Alexandria.", "No lower state came from starting with parallel spins."]}, "run_times": {"relaxation_and_ground_state": ["The learned potential PET-MAD, first guess at the structure, which DFT may not use (12 atoms): 13 s on 4 vCPUs (AMD EPYC).", "r²SCAN single point, 2 runs (12 atoms): 18 s (108 k-points, light settings) and 22 s (36 k-points, spin-polarised) on 4 vCPUs (AMD EPYC).", "r²SCAN single point, 3 runs (12 atoms): from 11 s (108 k-points, spin-polarised, light settings) to 19 s (320 k-points) on 16 vCPUs (AMD EPYC), summing to 44 s.", "r²SCAN relaxation (12 atoms, 128 k-points, 6 steps): 19 s on 16 vCPUs (AMD EPYC).", "r²SCAN single point with band energies (12 atoms, 150 k-points, bands at 236 k-points): 20 s on 16 vCPUs (AMD EPYC).", "r²SCAN single point with density of states (12 atoms, 54 k-points, 432-point k-mesh for the density of states): 12 s on 16 vCPUs (AMD EPYC).", "r²SCAN+SOC single point with density of states (12 atoms, 54 k-points, 432-point k-mesh for the density of states): 47 s on 16 vCPUs (AMD EPYC).", "Together these used 41 vCPU-minutes."]}}